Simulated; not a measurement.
{"formula": "K2VTe3O12", "space_group": "R-3m", "property": "refractive index and optical absorption", "method": {"name": "r²SCAN by independent particles, moved to HSE06's gap, without excitons, local fields, phonons or spin–orbit coupling", "program": "dft", "known_error": "We have no test on magnets, and in our tests on 54 other crystals with direct gaps over 1.2 eV, it missed the refractive index measured below the gap by 3% on average."}, "notes": ["The onsets share the error of HSE06's gap. In our tests on seven magnetic oxides of Ti or V, HSE06's gap was 0.9 to 2.2 eV wider than the measured one.", "The remaining notes are on the crystal's structure and ground state.", "r²SCAN can choose the wrong magnetic order, or give one to a crystal that really has none."], "caution": "Some of these results are doubtful; see the notes after them.", "structure": {"cell": {"a": 7.168, "c": 17.091}, "sites": [["K", "6c", 0, 0, 0.3661], ["V", "3a", 0, 0, 0], ["Te", "9d", 0.5, 0, 0.5], ["O", "18h", 0.1292, 0.8708, 0.9397], ["O", "18h", 0.1316, 0.8684, 0.1938]], "relaxed_in": "r²SCAN", "starting_structure": "a calculated one from the Alexandria database"}, "values": {"refractive_index_at_long_wavelengths": 1.91, "electronic_permittivity": 3.66, "refractive_index_at_589_nm": 1.98, "refractive_index_at_589_nm_by_polarisation": {"across c": 1.92, "along c": 2.1}, "birefringence_at_long_wavelengths": 0.138, "birefringence_at_589_nm": 0.187, "abbe_number": null, "onset_of_direct_absorption_at_1_per_μm_eV": 2.74, "onset_above_band_gap_eV": 0.1, "onset_of_direct_absorption_at_10_per_μm_eV": 3.44, "direct_absorption_at_589_nm_per_μm": 0, "efficiency_of_an_ideal_solar_cell_0.5_μm_thick_by_direct_absorption_percent": 6.8}, "ground_state": {"method": "r²SCAN", "program": "dft", "energy_above_hull_meV_per_atom": 2, "magnetic_order": "antiferromagnetic"}, "notes_on_the_results": {"notes": ["Every transition is moved up by 1.97 eV, which makes the least direct gap 2.67 eV, as in HSE06. The band gap in HSE06 is 2.64 eV, and without phonons nothing is absorbed between the two.", "The transition across r²SCAN's least direct gap is forbidden or nearly so: its Kane energy 2|p|²/m is under 0.01 eV. The first transition at that point whose mean Kane energy is 1 eV or more lies 1.76 eV higher.", "The polarisations' onsets lie close together: their spread, from where one reaches 1 per μm to where all do, is 0.03 eV.", "Up to 10 eV, the mean ε₂, smoothed by 0.1 eV, has peaks of 1.1 at 3.5 eV, 2.5 at 4.7 eV, 2.6 at 5.9 eV and 2.3 at 7.3 eV.", "The mean index rises by 0.0706 from 656 to 486 nm, for an Abbe number of 13.9, which doesn't count, since the crystal absorbs at or near those wavelengths.", "Sunlight (AM1.5G) offers 4.6 mA/cm² above the band gap of 2.64 eV, of which a film 500 nm thick on a mirror, with no reflection at its front, absorbs 3.2. With only the radiative loss of a perfect absorber with that gap, a film's efficiency would be 6.8%. That is as uncertain as the absorption near the edge.", "The shift exceeds the gap that it corrects, so the strength of the absorption near the edge is uncertain. Where that absorption is strong, the index is uncertain too, even at long wavelengths. In a magnet one shift for all transitions is crude, and those within an ion's own shell, which colour many such crystals, are missing. If p, d or f levels of Te form a band edge, spin–orbit coupling mixes them, which can brighten a weak or forbidden transition, though not one that parity forbids.", "The remaining notes are on the crystal's structure and ground state.", "The spins lie 7.0 Å or more apart and hardly couple, so they would be paramagnetic at all but the lowest temperatures.", "Without a U, the gap in r²SCAN of a compound with moments on an open d shell can be several times too narrow."]}, "run_times": {"this_property": ["HSE06 single point with band energies (36 atoms, 16 k-points, bands at 3 k-points, spin-polarised): 45 s on 16 vCPUs (AMD EPYC).", "r²SCAN single point with independent-particle optics (36 atoms, 98 k-points, 269 bands, k·p interpolation between the k-points, spin-polarised): 3.1 min on 16 vCPUs (Intel Xeon).", "r²SCAN single point with independent-particle optics (36 atoms, 98 k-points, 1 k-point for the optics, 56 empty bands, spin-polarised): 28 s on 16 vCPUs (Intel Xeon).", "Together these used 69 vCPU-minutes."]}}